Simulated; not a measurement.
{"formula": "Sc2O2S", "space_group": "P6_3/mmc", "property": "band gap under pressure", "method": {"name": "r²SCAN, from cells of slightly less and more volume with the shape and atoms relaxed, at 0 K", "program": "dft", "known_error": "In our tests of r²SCAN on nine mostly stiff crystals without moments, the gap's dE/d ln V was on average 1.0 eV from the measured one and its dE/dP 7 meV per GPa, though a soft crystal's error per GPa can be many times that."}, "notes": ["The remaining notes are on the crystal's structure and ground state.", "The gap in r²SCAN is typically 20 to 30% too narrow, by our tests."], "values": {"gap_slope_with_pressure_meV_per_GPa": 15.4, "gap_slope_with_log_volume_eV": -2.32, "least_direct_gap_slope_with_log_volume_eV": -1.82, "hydrostatic_bulk_modulus_GPa": 151}, "structure": {"cell": {"a": 3.528, "c": 12.544}, "sites": [["Sc", "4f", "1/3", "2/3", 0.1066], ["O", "4f", "1/3", "2/3", 0.5652], ["S", "2b", 0, 0, 0.25]], "relaxed_in": "r²SCAN", "starting_structure": "a measured one from the Crystallography Open Database"}, "ground_state": {"method": "r²SCAN", "program": "dft", "energy_above_hull_meV_per_atom": 0, "band_gap_eV": 2.36, "magnetic_order": "none"}, "notes_on_the_results": {"notes": ["With 2% less and more volume (steps of 0.02 in ln V), and the shape and atoms relaxed, the pressure changes by +3.14 and −2.88 GPa, which is a bulk modulus of 151 GPa. Each 1% of volume changes a by 0.34% and c by 0.33%.", "The r²SCAN gap changes by +45 meV when squeezed and by −48 meV when stretched, so dE/d ln V is −2.32 eV and dE/dP is 15.4 meV per GPa.", "The least direct gap changes by +34 meV when squeezed and by −38 meV when stretched, so its dE/d ln V is −1.82 eV and its dE/dP is 12.1 meV per GPa."]}, "run_times": {"this_property": ["r²SCAN relaxation in a fixed cell, 5 runs (10 atoms, 363 k-points): from 16 s (3 steps) to 24 s (4 steps) on 4 vCPUs (AMD EPYC), summing to 97 s.", "r²SCAN single point with band energies, 3 runs (10 atoms, 98 k-points, bands at 40 k-points): 5 to 6 s each on 4 vCPUs (AMD EPYC), summing to 16 s.", "Together these used 7.5 vCPU-minutes."]}}